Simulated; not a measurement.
{"formula": "As2O5", "space_group": "P4_12_12", "property": "Bader charges", "method": {"name": "r²SCAN, with Bader's analysis of the density", "program": "our DFT code", "known_error": "In our tests on over 100 crystals, our DFT code's and VASP's mean charges of an element differed by 0.01 e in the median, and by about 0.3 e at most, in perchlorates, where our DFT code's match a calculation with all the electrons."}, "notes": ["Sites are numbered by element in the order of the structure's list, and are given only where an element's atoms differ by 0.05 e or more.", "A Bader charge is not an oxidation state: in a salt it's usually smaller, and in an alloy it also counts how the atoms share the space.", "Our own script averages the atoms' charges, and gives any maximum of the density on a bond between two like atoms of a non-metal or metalloid to those atoms.", "The remaining notes are on the crystal's structure and ground state.", "A measured crystal that otherwise matches it is reported with a distortion to a lower symmetry, which the calculated one lacks.", "The gap in r²SCAN is typically 20 to 30% too narrow, by our tests."], "structure": {"cell": {"a": 8.609, "c": 4.634}, "sites": [["As", "4a", 0.0978, 0.0978, 0], ["As", "4a", 0.7159, 0.7159, 0], ["O", "4a", 0.4444, 0.4444, 0], ["O", "8b", 0.0244, 0.7552, 0.6742], ["O", "8b", 0.1554, 0.264, 0.7692]], "relaxed_in": "r²SCAN", "starting_structure": "a measured one from the Crystallography Open Database"}, "values": {"mean_charges_e": {"As": 2.93, "O": -1.17}, "charges_of_unlike_sites_e": {"As1": 2.97, "As2": 2.89, "O1": -1.22, "O2": -1.16, "O3": -1.16}, "mean_basin_volumes_Å3": {"As": 6.5, "O": 13.9}}, "ground_state": {"method": "r²SCAN", "program": "our DFT code", "energy_above_hull_meV_per_atom": 0, "magnetic_order": "none"}, "notes_on_the_results": {"notes": ["The basins leave out 4% of the cell, where the density is under 0.001 electrons per bohr³."]}, "run_times": {"this_property": ["Our DFT code, r²SCAN single point with Bader charges (28 atoms, 108 k-points): 55 s on 4 vCPUs (AMD EPYC)."]}}